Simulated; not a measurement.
{"formula": "CdAs2", "space_group": "I4_122", "property": "point defect", "of": {"defect": "Te on As's site"}, "method": {"name": "r²SCAN+rVV10 supercell at one k-point, searched from several starting structures in PBEsol, corrected for its size, and set against HSE06's band edges", "program": "VASP 6.6.1, with our DFT code for the band edges and the permittivity, and pydefect 0.10.1 for the correction", "known_error": "Twenty donors' levels were 0.15 eV from measured ones on average, but the seven deeper than 0.1 eV were 0.4 off and the worst 1.4; formation energies were 0.5 eV off for Schottky and Frenkel pairs, nearly all in halides, and a like calculation of neutral oxygen vacancies was 0.8 eV off."}, "notes": ["Charges from +1 to −1 were calculated, in a supercell of 48 atoms whose images lie 11.3 Å apart. There, at one mean-value k-point, away from Γ, VASP relaxed nine defect structures with PBEsol, and then, with r²SCAN+rVV10, the best at each charge that the defect held. A relaxation stops, often at its first step in the second functional, once it is predicted to gain under 4 meV more in the first or 8 meV in the second, and that gain is counted. One that runs out of steps may have up to 50 meV left. The size correction (after Kumagai and Oba) uses a static permittivity of 17.2 to 18.6 by axis.", "A DX centre isn't ruled out, since the search has missed that deep state of charge −1 in other such donors. Only the nearest neighbours are listed, so longer bonds may be left out."], "caution": "Some of these results are doubtful; see the notes after them.", "values": {"host_band_gap_eV": 0.93, "stable_charges": [1, 0], "further_charges_may_be_stable": true, "transition_levels": [{"charges": "+1/0", "above_valence_band_eV": 0.92, "below_conduction_band_eV": 0.01, "kind": "shallow donor"}], "formation_energy_with_fermi_level_at_valence_band_top_eV": {"+1": 0.22, "0": 1.14}, "formation_energy_with_fermi_level_in_mid_gap_eV": 0.68, "growth_for_these_energies": {"favours_the_defect": "most", "chemical_potentials_from_elements_at_0_K_eV": {"Te": -0.64, "As": 0.0}, "in_equilibrium_with": ["elemental As", "solid CdTe from the Materials Project"]}}, "structure": {"cell": {"a": 7.981, "c": 4.691}, "sites": [["Cd", "4a", 0, 0, 0], ["As", "8f", 0.4396, 0.25, 0.125]], "relaxed_in": "r²SCAN+rVV10", "starting_structure": "a calculated one from the Materials Project"}, "ground_state": {"method": "r²SCAN+rVV10", "program": "our DFT code", "energy_above_hull_meV_per_atom": 0, "magnetic_order": "none"}, "notes_on_the_results": {"notes": ["Aligned by the mean electrostatic potential, HSE06's valence-band top lies 0.16 eV below r²SCAN+rVV10's, and its conduction-band bottom 0.16 eV above r²SCAN+rVV10's, whose gap is 0.62 eV with the supercell's settings. Unless it is said below, a deep level stays put while those edges move, so its depth changes by that edge's shift.", "The level (+1/0) is shallow: no deeper state of its electron was found by a search that began in PBEsol, and a hydrogen-like model with a calculated band mass of 0.23 free-electron masses binds it by under 0.01 eV.", "At a charge of +1, it has 2 As at 2.62 Å and 2 Cd at 2.98 Å, where As had 2 As at 2.44 Å and 2 Cd at 2.70 Å.", "With the Fermi level at the valence-band top, the formation energy is 3.57 eV at a charge of −1. By these runs that charge is never stable, and in a larger cell the defect may not keep it.", "The remaining notes are on the crystal's structure and ground state.", "At its size, the gap in r²SCAN+rVV10 is typically 20 to 40% too narrow, by our tests, and can be under half the real one."]}, "run_times": {"this_property": ["Our DFT code, r²SCAN single point, 2 runs (6 atoms): 3 s (81 k-points) and 14 s (256 k-points) on 4 vCPUs (AMD EPYC).", "Our DFT code, r²SCAN single point with band energies, 3 runs (6 atoms): from 12 s (160 k-points, bands at 6 k-points) to 20 s (160 k-points, bands at 84 k-points) on 4 vCPUs (AMD EPYC), summing to 46 s.", "Our DFT code, HSE06 single point with band energies (6 atoms, 6×6×6 k-mesh, bands at 3 k-points): 85 s on 16 vCPUs (AMD EPYC).", "Our DFT code, r²SCAN DFPT Γ-point phonons, permittivity and Born charges with their ground state (6 atoms, 160 k-points, 1,215-point k-mesh for the density and further k-points of its own for the field's response): 59 s on 16 vCPUs (AMD EPYC).", "pydefect, finite-size charge corrections, 8 runs: 2 s each on 4 vCPUs (Intel Xeon), summing to 16 s.", "Its runs, timed or not, include those on the perfect crystal, and any on an element, but not those behind its hull of competing phases."]}}